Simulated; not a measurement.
{"formula": "MgNi5P", "space_group": "P4/mmm", "property": "electric field gradients and quadrupole couplings", "method": {"name": "r²SCAN", "program": "our DFT code", "known_error": "In our tests on 74 crystals, none a known magnet or with a U, 83 quadrupole couplings lay typically 10% from the measured ones, but small ones can be far off, and in four salts with nearly degenerate d orbitals Fe's Mössbauer splittings were mostly 1.6 to 3 times too large."}, "notes": ["The gradients are for atoms at rest. Vzz is the tensor's principal value of largest size. A coupling is the size of eQVzz/h, for the isotope's tabulated quadrupole moment Q (Stone, IAEA, INDC(NDS)-0833, 2021). A site's number counts its element's sites in the structure's order.", "The gradients are those of the magnetic state, whose order, uneven filling of the orbitals or slight distortion can give a site a gradient or an asymmetry that the structure's symmetry forbids. Where it makes a site's atoms differ, the largest is given. An NQR line leaves out the hyperfine field of that order, which would split it."], "caution": "Some of these results are doubtful; see the notes after them.", "structure": {"cell": {"a": 3.583, "c": 6.349}, "sites": [["Mg", "1a", 0, 0, 0], ["Ni", "1c", 0.5, 0.5, 0], ["Ni", "4i", 0, 0.5, 0.2963], ["P", "1d", 0.5, 0.5, 0.5]], "relaxed_in": "r²SCAN", "starting_structure": "a calculated one from the Alexandria database"}, "values": {"sites": {"Mg": {"Vzz_1e21_V_per_m2": -0.19, "asymmetry": 0.0, "Vzz_axis": "along c", "isotope": "25Mg", "quadrupole_coupling_size_MHz": 0.902, "highest_NQR_line_MHz": 0.27}, "Ni1": {"Vzz_1e21_V_per_m2": -2.14, "asymmetry": 0.0, "isotope": "61Ni", "quadrupole_coupling_size_MHz": 8.4, "highest_NQR_line_MHz": 4.2}, "Ni2": {"Vzz_1e21_V_per_m2": 1.56, "asymmetry": 0.3, "isotope": "61Ni", "quadrupole_coupling_size_MHz": 6.1, "highest_NQR_line_MHz": 3.1}, "P": {"Vzz_1e21_V_per_m2": 1.95, "asymmetry": 0.0}}}, "ground_state": {"method": "r²SCAN", "program": "our DFT code", "energy_above_hull_meV_per_atom": 64, "magnetic_order": "ferromagnetic", "kind_of_order_is_decided_in_this_method": false}, "notes_on_the_results": {"notes": ["The gradient at Ni1 and Ni2 is less sure than the known error says. In our repeats of gradients over 0.3 × 10²¹ V/m² that passed our other checks, our DFT code's and VASP's sizes differed by over a quarter at 17 of 48 sites of Ni and 12 of 44 of Ir, against 4% of all others.", "At Ni1, Ni2 and P, a coarser mesh of k-points may change the gradient by up to a quarter, or by 0.04 × 10²¹ V/m² where it is small.", "The remaining notes are on the crystal's structure and ground state.", "The magnetic order is undecided, since no order with opposed spins was tried. DFT often gives a metal weak moments that the real one lacks, so this one's may not be real."]}, "run_times": {"this_property": ["Our DFT code, r²SCAN single point with electric field gradients, 2 runs (7 atoms, spin-polarised): 41 s (2,250 k-points) and 92 s (4,608 k-points) on 16 vCPUs (AMD EPYC)."]}}